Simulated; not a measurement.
{"property": "hyperfine couplings of a paramagnetic defect, as ESR and ENDOR would see them", "host": "rock-salt MgO", "formula": "MgO", "defect": "Ga on a site of Mg next to N on a site of O", "symbol": "Ga_Mg–N_O", "charge": -1, "spin_S": "1/2", "method": "Every coupling is calculated by DFT, and not measured, in the plane-wave PAW program VASP 6.6.1 (a patched build), with the tensors as in Szász, Hornos, Marsman and Gali (Phys. Rev. B 88, 075202). Each is under its method's name: the screened hybrid HSE06; DD-PBE0, an unscreened hybrid with a share of 1/ε∞ = 0.333 of exact exchange (with ε∞ from r²SCAN in our DFT code); the meta-GGA r²SCAN; or the GGA PBEsol. With less exact exchange a trapped carrier tends to spread further. The cell has 160 sites, on r²SCAN's lattice from our DFT code, with the Γ point alone, a cutoff of 405 eV and the PAW files Ga_d_GW, Mg_pv, N and O. The starting structure and the spin came from an earlier search over sites, shapes and spins, in r²SCAN and HSE06 in our DFT code. HSE06 relaxed it at that spin, aiming at forces under 0.05 eV/Å. Each method was then made self-consistent at that one structure and spin, from HSE06's orbitals. The contact term includes VASP's perturbative term for the core's polarisation at N and O, which VASP finds with a GGA's potential in every method. It leaves out the frozen core's polarisation at Ga and Mg. The calculation is scalar-relativistic, with no spin–orbit coupling, and so has no g shift and no orbital term. It has no vibrations either. Nuclear spins, moments and abundances are from EasySpin's table, after Stone (IAEA INDC(NDS)-0658 and 0650).", "lab_check": "For nuclei other than transition-metal guests' own, the method passed its check against 73 measured couplings of 45 centres: HSE06's median error in a coupling's size was 7%, with 65 within 30%. DD-PBE0's was 7%, r²SCAN's 10% and PBEsol's 19%. HSE06's median error in 16 measured quadrupole couplings' sizes was 8%, and 58 of 71 centres had the point group of their source's model. Signs weren't checked, and many of the measured values were read from abstracts or from others' tables. Another 8 measured centres have no finished calculation.", "known_error": "In tests in HSE06 on a few centres, the largest coupling of the atom with the most spin changed by up to 7% in a cell twice as large (5 centres, in SiC, AlN, Si₃N₄ and HfO₂), by up to 3% with a higher cutoff and finer grids (9 centres), and by under 1% when relaxed further (10). In the first two of those tests, weaker couplings changed by up to 11% and 6%. All of those were at the Γ point. For five more centres in smaller cells of InGaZnO₄, In₂O₃ and ZnO, three of them at a mean-value point, the higher cutoff and finer grids changed none by over 4%. In narrower gaps the spin reaches further, and the errors are larger: for Se⁺ in Si, in PBEsol, 512 sites on a mesh changed the nearest Si's coupling by about 20%, and a weaker one by over a factor of two. Each PAW file was tested on a few small radicals or free ions, against all-electron X2C in PySCF in the same functional, with the coupling's operator by our own code. Each isotope below has VASP's error in a for the worst test with s-like spin, and for the worst with pure p or d spin, whose a comes from polarisation alone, where there was such a test. Those errors are percentages of the all-electron HSE06 value, and a positive one lies on the side away from zero. With p or d spin, much of r²SCAN's and PBEsol's difference from HSE06 in a is this error in the core's treatment, so b and the atoms' spins compare the functionals more fairly. The field gradients weren't tested in that way. Quadrupole couplings of B, Zn, Ga, Ge and In may be somewhat off. Searching 61 defects again, with three times the random moves, found a lower state at 7 of their 183 stable charges (4%).", "definitions": "Couplings are for H = S·A·I, with the state's whole spin S, and include the sign of the isotope's magnetic moment. The isotropic part a is the contact term. The axial part b is half of the dipolar principal value of largest size, so an axial tensor has a + 2b along its axis and a − b across it. At g = 2, 28.0 MHz splits a line by 1 mT. Vzz is the electric field gradient's principal value of largest size, and η is |Vxx − Vyy|/|Vzz|. In the methods other than HSE06, b and Vzz are from the principal values whose axes lie nearest to HSE06's. An atom's spin is the net spin, in electrons, of all the space that is nearer to it than to any other atom, so a vacancy's is shared among its neighbours. The parts by angular momentum are those within its PAW sphere, which misses much of a diffuse orbital and can take in some of a neighbour's. Places are in Å from the defect's middle. They and the axes are in the Cartesian frame of the primitive cell below. A small v is a vacancy.", "notes": ["In the search this charge was never the lowest, at any Fermi level in the gap, so it would be seen only out of equilibrium, as after light or irradiation."], "structure_in_HSE06": {"in_words": "One N lies on a 6-fold site of O, with 1 Ga at 1.90 Å and 5 Mg at 2.08 to 2.10 Å. One Ga lies on a 6-fold site of Mg, with 1 N at 1.90 Å, 5 O at 2.22 to 2.49 Å and 4 Mg at 2.85 Å. Those two atoms are 1.90 Å apart.", "atoms_as_element_x_y_z_spin": ["N 0.95 0.00 0.00 0.07", "Ga -0.95 0.00 0.00 0.40", "Mg 3.03 0.00 0.00 0.01", "Mg 0.98 0.00 -2.10 0.00", "Mg 0.98 0.00 2.10 0.00", "Mg 0.98 -2.10 0.00 0.00", "Mg 0.98 2.10 0.00 0.00", "O -1.14 -2.21 0.00 0.06", "O -1.13 0.00 -2.21 0.06", "O -1.14 0.00 2.21 0.06", "O -1.14 2.21 0.00 0.06", "O -3.44 0.00 0.00 0.11"]}, "spin_on_all_atoms_by_element": {"HSE06": {"Ga": 0.4, "Mg": 0.1, "N": 0.07, "O": 0.43}, "DD-PBE0": {"Ga": 0.42, "Mg": 0.09, "N": 0.07, "O": 0.43}, "r²SCAN": {"Ga": 0.4, "Mg": 0.1, "N": 0.07, "O": 0.43}, "PBEsol": {"Ga": 0.31, "Mg": 0.18, "N": 0.06, "O": 0.44}}, "isotopes": {"⁶⁹Ga": {"I": "3/2", "γ/2π_MHz/T": 10.248, "Q_barn": 0.171, "natural_abundance_percent": 60.108, "tests_on_radicals": {"with s-like spin": {"all_electron_a_in_HSE06_MHz": 1783, "VASP's_error_percent": {"HSE06": -1, "r²SCAN": -3, "PBEsol": 0}}, "with pure p spin": {"all_electron_a_in_HSE06_MHz": -310, "VASP's_error_percent": {"HSE06": 22, "r²SCAN": 31, "PBEsol": 5}}, "VASP's_error_in_b_in_HSE06_percent": -2}}, "¹⁴N": {"I": "1", "γ/2π_MHz/T": 3.078, "Q_barn": 0.02044, "natural_abundance_percent": 99.632, "tests_on_radicals": {"with s-like spin": {"all_electron_a_in_HSE06_MHz": 127, "VASP's_error_percent": {"HSE06": 2, "r²SCAN": 13, "PBEsol": 5}}, "with pure p spin": {"all_electron_a_in_HSE06_MHz": 26.2, "VASP's_error_percent": {"HSE06": 6, "r²SCAN": 67, "PBEsol": 22}}, "VASP's_error_in_b_in_HSE06_percent": 3}}, "¹⁷O": {"I": "5/2", "γ/2π_MHz/T": -5.774, "Q_barn": -0.0256, "natural_abundance_percent": 0.038, "tests_on_radicals": {"with s-like spin": {"all_electron_a_in_HSE06_MHz": -275, "VASP's_error_percent": {"HSE06": 3, "r²SCAN": 15, "PBEsol": 6}}, "with pure p spin": {"all_electron_a_in_HSE06_MHz": -58.8, "VASP's_error_percent": {"HSE06": 5, "r²SCAN": 69, "PBEsol": 19}}, "VASP's_error_in_b_in_HSE06_percent": 2}}, "²⁵Mg": {"I": "5/2", "γ/2π_MHz/T": -2.608, "Q_barn": 0.199, "natural_abundance_percent": 10.0, "tests_on_radicals": {"with s-like spin": {"all_electron_a_in_HSE06_MHz": -177, "VASP's_error_percent": {"HSE06": 0, "r²SCAN": -6, "PBEsol": 0}}, "VASP's_error_in_b_in_HSE06_percent": 1}}}, "about_the_shells": "No symmetry was imposed on the runs. The approximate point group has those of the crystal's operations that keep the nearby atoms within 0.07 Å (0.2 Å in a flexible network, if its bonds match), and the main spins and their couplings within 15%, in HSE06 or on a mesh if one was run. Spins and tensors are averaged over it, since the supercell and its k-point often have less symmetry than the defect. Where they split like nuclei by more than that, the group found is too low. A shell is the nuclei of one element that lie about as far from the defect's middle and whose principal values match within about 5% of the largest, by symmetry or by chance. Its values are their mean, and its place, neighbours and axis are those of one of them. Only the defect's own atoms, those with the most spin and the most strongly coupled are given, and none that lies nearly as close to the defect's image in the next cell. The values are for one frozen structure, whose spin can be gathered on fewer atoms than ESR finds. A real centre that hops or tunnels between like distortions shows their average, and one on another of the host's sites may differ.", "approximate_point_group": "C4v", "shells": [{"nucleus": "⁶⁹Ga", "count": 1, "role": "the defect's own and the one with the most spin in HSE06", "place_Å": "-0.95 0.00 0.00", "neighbours": "1 N at 1.90 Å and 4 O at 2.22 Å", "spin_on_each_atom": {"HSE06": 0.405, "DD-PBE0": 0.422, "r²SCAN": 0.4, "PBEsol": 0.312}, "spin_in_its_sphere_in_HSE06": {"s": 0.301, "p": 0.086, "d": -0.003}, "isotropic_a_MHz": {"HSE06": 6213, "DD-PBE0": 6527, "r²SCAN": 6114, "PBEsol": 4801}, "axial_b_MHz": {"HSE06": 49.1, "DD-PBE0": 52.0, "r²SCAN": 50.1, "PBEsol": 38.1}, "principal_values_in_HSE06_MHz": [6311, 6164, 6164], "axis_of_b_in_HSE06": "1.00 0.00 0.00", "quadrupole_coupling_eQVzz/h_MHz": {"HSE06": -65.0, "DD-PBE0": -68.1, "r²SCAN": -64.6, "PBEsol": -54.5}, "η_in_HSE06": 0.0}, {"nucleus": "¹⁴N", "count": 1, "role": "the defect's own", "place_Å": "0.95 0.00 0.00", "from_the_nearest_atom_with_the_most_spin_Å": 1.9, "neighbours": "1 Ga at 1.90 Å and 5 Mg at 2.08 to 2.10 Å", "spin_on_each_atom": {"HSE06": 0.066, "DD-PBE0": 0.066, "r²SCAN": 0.067, "PBEsol": 0.062}, "spin_in_its_sphere_in_HSE06": {"s": 0.01, "p": 0.044}, "isotropic_a_MHz": {"HSE06": 27.5, "DD-PBE0": 27.1, "r²SCAN": 27.6, "PBEsol": 27.2}, "core's_part_of_a_in_HSE06_MHz": -2.8, "axial_b_MHz": {"HSE06": 3.53, "DD-PBE0": 3.58, "r²SCAN": 3.57, "PBEsol": 3.05}, "principal_values_in_HSE06_MHz": [34.5, 23.9, 23.9], "axis_of_b_in_HSE06": "1.00 0.00 0.00", "quadrupole_coupling_eQVzz/h_MHz": {"HSE06": 1.46, "DD-PBE0": 1.43, "r²SCAN": 1.53, "PBEsol": 1.59}, "η_in_HSE06": 0.0}, {"nucleus": "¹⁷O", "count": 1, "place_Å": "-3.44 0.00 0.00", "from_the_nearest_atom_with_the_most_spin_Å": 2.49, "neighbours": "5 Mg at 1.97 to 2.08 Å", "spin_on_each_atom": {"HSE06": 0.109, "DD-PBE0": 0.113, "r²SCAN": 0.109, "PBEsol": 0.094}, "spin_in_its_sphere_in_HSE06": {"s": 0.017, "p": 0.067}, "isotropic_a_MHz": {"HSE06": -156, "DD-PBE0": -162, "r²SCAN": -156, "PBEsol": -130}, "core's_part_of_a_in_HSE06_MHz": 8.97, "axial_b_MHz": {"HSE06": -14.1, "DD-PBE0": -14.8, "r²SCAN": -14.2, "PBEsol": -11.6}, "principal_values_in_HSE06_MHz": [-184, -141, -141], "axis_of_b_in_HSE06": "1.00 0.00 0.00", "quadrupole_coupling_eQVzz/h_MHz": {"HSE06": 0.71, "DD-PBE0": 0.86, "r²SCAN": 0.58, "PBEsol": 0.05}, "η_in_HSE06": 0.0}, {"nucleus": "¹⁷O", "count": 4, "place_Å": "-1.14 -2.21 0.00", "from_the_nearest_atom_with_the_most_spin_Å": 2.22, "neighbours": "5 Mg at 2.02 to 2.11 Å and 1 Ga at 2.22 Å", "spin_on_each_atom": {"HSE06": 0.065, "DD-PBE0": 0.066, "r²SCAN": 0.063, "PBEsol": 0.057}, "spin_in_its_sphere_in_HSE06": {"s": 0.011, "p": 0.04}, "isotropic_a_MHz": {"HSE06": -102, "DD-PBE0": -104, "r²SCAN": -101, "PBEsol": -91.9}, "core's_part_of_a_in_HSE06_MHz": 5.3, "axial_b_MHz": {"HSE06": -8.76, "DD-PBE0": -9.2, "r²SCAN": -8.57, "PBEsol": -7.15}, "principal_values_in_HSE06_MHz": [-120, -93.4, -93.2], "axis_of_b_in_HSE06": "-0.18 0.98 0.00", "quadrupole_coupling_eQVzz/h_MHz": {"HSE06": -0.56, "DD-PBE0": -0.48, "r²SCAN": -0.64, "PBEsol": -0.95}, "η_in_HSE06": 0.81}, {"nucleus": "²⁵Mg", "count": 1, "place_Å": "-5.41 0.00 0.00", "from_the_nearest_atom_with_the_most_spin_Å": 4.46, "neighbours": "6 O at 1.97 to 2.12 Å", "spin_on_each_atom": {"HSE06": 0.011, "DD-PBE0": 0.01, "r²SCAN": 0.011, "PBEsol": 0.012}, "spin_in_its_sphere_in_HSE06": {"s": 0.004, "p": 0.002, "d": 0.001}, "isotropic_a_MHz": {"HSE06": -9.63, "DD-PBE0": -8.9, "r²SCAN": -9.89, "PBEsol": -11.7}, "axial_b_MHz": {"HSE06": -0.42, "DD-PBE0": -0.44, "r²SCAN": -0.43, "PBEsol": -0.34}, "principal_values_in_HSE06_MHz": [-10.5, -9.2, -9.2], "axis_of_b_in_HSE06": "1.00 0.00 0.00", "quadrupole_coupling_eQVzz/h_MHz": {"HSE06": -8.46, "DD-PBE0": -8.59, "r²SCAN": -8.48, "PBEsol": -7.27}, "η_in_HSE06": 0.0}, {"nucleus": "²⁵Mg", "count": 1, "place_Å": "3.03 0.00 0.00", "from_the_nearest_atom_with_the_most_spin_Å": 3.98, "neighbours": "1 N at 2.08 Å and 5 O at 2.12 to 2.13 Å", "spin_on_each_atom": {"HSE06": 0.011, "DD-PBE0": 0.01, "r²SCAN": 0.011, "PBEsol": 0.012}, "spin_in_its_sphere_in_HSE06": {"s": 0.003, "p": 0.002, "d": 0.001}, "isotropic_a_MHz": {"HSE06": -8.26, "DD-PBE0": -7.52, "r²SCAN": -8.24, "PBEsol": -10.4}, "axial_b_MHz": {"HSE06": -0.33, "DD-PBE0": -0.34, "r²SCAN": -0.34, "PBEsol": -0.27}, "principal_values_in_HSE06_MHz": [-8.92, -7.92, -7.92], "axis_of_b_in_HSE06": "1.00 0.00 0.00", "quadrupole_coupling_eQVzz/h_MHz": {"HSE06": -5.69, "DD-PBE0": -5.82, "r²SCAN": -5.71, "PBEsol": -4.8}, "η_in_HSE06": 0.0}, {"nucleus": "²⁵Mg", "count": 4, "place_Å": "-1.14 0.00 -4.23", "from_the_nearest_atom_with_the_most_spin_Å": 4.24, "neighbours": "6 O at 2.02 to 2.11 Å", "spin_on_each_atom": {"HSE06": 0.008, "DD-PBE0": 0.007, "r²SCAN": 0.008, "PBEsol": 0.009}, "spin_in_its_sphere_in_HSE06": {"s": 0.003, "p": 0.001}, "isotropic_a_MHz": {"HSE06": -6.51, "DD-PBE0": -5.88, "r²SCAN": -6.56, "PBEsol": -8.49}, "axial_b_MHz": {"HSE06": -0.27, "DD-PBE0": -0.28, "r²SCAN": -0.27, "PBEsol": -0.21}, "principal_values_in_HSE06_MHz": [-7.06, -6.24, -6.23], "axis_of_b_in_HSE06": "0.05 0.00 1.00", "quadrupole_coupling_eQVzz/h_MHz": {"HSE06": -4.19, "DD-PBE0": -4.27, "r²SCAN": -4.23, "PBEsol": -3.45}, "η_in_HSE06": 0.01}, {"nucleus": "¹⁷O", "count": 4, "place_Å": "-5.37 0.00 -2.12", "from_the_nearest_atom_with_the_most_spin_Å": 4.91, "neighbours": "6 Mg at 2.08 to 2.14 Å", "spin_on_each_atom": {"HSE06": 0.002, "DD-PBE0": 0.002, "r²SCAN": 0.002, "PBEsol": 0.003}, "spin_in_its_sphere_in_HSE06": {"s": 0.001, "p": 0.001}, "isotropic_a_MHz": {"HSE06": -6.11, "DD-PBE0": -4.94, "r²SCAN": -6.96, "PBEsol": -11.6}, "core's_part_of_a_in_HSE06_MHz": -0.01, "axial_b_MHz": {"HSE06": -0.25, "DD-PBE0": -0.26, "r²SCAN": -0.26, "PBEsol": -0.21}, "principal_values_in_HSE06_MHz": [-6.61, -5.88, -5.84], "axis_of_b_in_HSE06": "0.72 0.00 0.70", "quadrupole_coupling_eQVzz/h_MHz": {"HSE06": 0.36, "DD-PBE0": 0.37, "r²SCAN": 0.36, "PBEsol": 0.31}, "η_in_HSE06": 0.18}], "agreement_between_methods": {"about": "Each is against HSE06. The overlap is 1 − Σ|s − s′|/Σ(|s| + |s′|) over all atoms, and is 1 where their spins are the same. The counts and the mean are over the shells above that have a principal value of 5 MHz or more in HSE06, and the mean is of the changes' sizes, in the principal value whose axis lies nearest to that of HSE06's largest.", "DD-PBE0": {"overlap_of_the_atoms'_spins": 0.97, "shells_with_the_same_sign_of_a": "8 of 8", "same_strongest_shell": true, "mean_change_in_the_largest_principal_value_percent": 7}, "r²SCAN": {"overlap_of_the_atoms'_spins": 0.98, "shells_with_the_same_sign_of_a": "8 of 8", "same_strongest_shell": true, "mean_change_in_the_largest_principal_value_percent": 3}, "PBEsol": {"overlap_of_the_atoms'_spins": 0.86, "shells_with_the_same_sign_of_a": "8 of 8", "same_strongest_shell": true, "mean_change_in_the_largest_principal_value_percent": 25}}, "host_crystal": {"space_group": "Fm-3m", "primitive_cell_Å": ["2.1019 -2.1019 0.0000", "-2.1019 0.0000 -2.1019", "2.1019 2.1019 0.0000"], "supercell_matrix": [[1, 4, 5], [-1, -2, 3], [3, -2, -1]], "nearest_image_Å": 12.6}, "run_times": ["a rough start in PBEsol or PBEsol+U, an HSE06 relaxation, and the couplings in HSE06 and then in the three other methods, in VASP (160 atoms): 6,257 s on 16 vCPUs (AMD EPYC)."]}